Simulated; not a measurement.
{"formula": "Yb2Si2O7", "space_group": "C2/m", "property": "orbital make-up of the electronic states", "method": {"name": "r²SCAN, with Löwdin's projections of the states", "program": "our DFT code", "known_error": "In our tests on 61 crystals, our DFT code and VASP agreed within 0.05 eV on a centre and 1 point on a share nine times in ten, but another choice of orbitals often changes a share by 10 to 60% of itself, and typically moves a centre by 0.1 eV, or by 0.3 for an early metal's d and 0.7 for a metal's p."}, "notes": ["Our DFT code projects the states on free atoms' orbitals, made orthogonal by Löwdin's method, and our own script averages over energy, so counts and shares are approximate.", "A shell's centre is the mean energy of the middle 80% of its filled states, over all its element's atoms, and its marks are the means around their 10% and 90% points. Its count includes its share of the bonds, so a formally empty shell has one too.", "What a shell has below the lowest energy that is counted, as in the 2s bands of N, O and F, is left out, so its count can be short.", "Energies are from the valence-band top, and states are counted down to −12 eV. A shell may have gaps between its marks, so its centre is a mean and needn't be a level. Weight in a distant band can pull a mark far out, and the centre too.", "The shares of the highest filled and the lowest empty state are means over any states that are degenerate with them. Those within 0.3 eV can differ, since a flatter band nearby can outweigh that state.", "The rest of the states lies in shells that aren't named, such as most elements' outer s, or in no orbital, as between the atoms. Most metals' empty p shells aren't projected on, so their neighbours' counts and shares take in part of that weight.", "The d shell of Yb is wide enough to take in part of the neighbours' states, so its weight in the filled states can be too high.", "These states are calculated without spin–orbit coupling, which would split Yb 4f.", "The remaining notes are on the crystal's structure and ground state.", "r²SCAN binds trivalent Yb too weakly, by about 0.6 eV for each Yb atom beyond its usual error, and divalent YbCl₂ by 0.4, in our tests against measurement. It also puts Yb's filled 4f levels too high, which narrows the gap of a compound of divalent Yb or closes it.", "Beside the open 4f shell of trivalent Ce, Eu or Yb, the gap in r²SCAN usually opens at the 4f levels, and was 4 to 8 times too narrow in our tests on five oxides.", "With spin–orbit coupling a gap in r²SCAN is usually too narrow, so it needn't be nearer the real one than the gap without.", "r²SCAN can choose the wrong magnetic order, or give one to a crystal that really has none."], "caution": "The crystal's structure or ground state is in some doubt; see the notes after the results.", "values": {"filled_shells": {"Yb 5d": {"electrons_per_atom": 1.1, "centre_eV": -3.13, "lower_mark_eV": -5.2, "upper_mark_eV": -1.2}, "Yb 4f": {"electrons_per_atom": 13.0, "centre_eV": -1.23, "lower_mark_eV": -2.4, "upper_mark_eV": -0.2}, "Si 3p": {"electrons_per_atom": 0.9, "centre_eV": -4.34, "lower_mark_eV": -6.3, "upper_mark_eV": -2.4}, "O 2p": {"electrons_per_atom": 5.1, "centre_eV": -2.63, "lower_mark_eV": -5.4, "upper_mark_eV": -0.7}}, "shares_within_0.3_eV_of_the_valence_band_top_percent": {"Yb 4f": 79, "O 2p": 19, "the rest": 1}, "shares_within_0.3_eV_of_the_conduction_band_bottom_percent": {"Yb 4f": 93, "O 2p": 6, "the rest": 1}, "shares_of_the_highest_filled_state_percent": {"Yb 4f": 72, "O 2p": 26, "Yb 5d": 1, "the rest": 1}, "shares_of_the_lowest_empty_state_percent": {"Yb 4f": 93, "O 2p": 6, "the rest": 1}}, "structure": {"cell": {"a": 6.79, "b": 8.922, "c": 4.702, "beta": 102.25}, "sites": [["Yb", "4g", 0, 0.3084, 0], ["Si", "4i", 0.2182, 0, 0.4094], ["O", "2c", 0, 0, 0.5], ["O", "4i", 0.3836, 0, 0.7147], ["O", "8j", 0.2347, 0.1504, 0.2183]], "relaxed_in": "r²SCAN", "starting_structure": "a measured one from the Crystallography Open Database"}, "ground_state": {"method": "r²SCAN", "program": "our DFT code", "energy_above_hull_meV_per_atom": 0, "magnetic_order": "antiferromagnetic", "kind_of_order_is_decided_in_this_method": false}, "notes_on_the_results": {"notes": ["The remaining notes are on the crystal's structure and ground state.", "The magnetic order is undecided, since the states that were compared may fill their orbitals differently."]}, "run_times": {"this_property": ["Our DFT code, r²SCAN single point with density of states (22 atoms, 72 k-points, 756-point k-mesh for the density of states, spin-polarised): 80 s on 16 vCPUs (AMD EPYC)."]}}